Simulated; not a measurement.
{"formula": "MoNF3", "space_group": "P-1", "property": "refractive index and optical absorption", "method": {"name": "r²SCAN+rVV10 by independent particles, moved to HSE06's gap, without excitons, local fields, phonons or spin–orbit coupling", "program": "dft", "known_error": "In our tests on 54 crystals with direct gaps over 1.2 eV, it missed the refractive index measured below the gap by 3% on average, while Abbe numbers were about a quarter too high, and absorption near the edge was often only half the measured."}, "notes": ["Local fields would lower the index and the absorption most for light polarised perpendicular to its layers. In our tests on four layered semiconductors, that index less the one within the layers was 0.2 to 0.6 too high, so a large birefringence may be half the real one, and a small one many times too small or of the wrong sign.", "The onsets share the error of HSE06's gap. We have no test on such crystals, and in our tests on other compounds of early transition metals HSE06 was usually wider than the measured gap, mostly an edge of absorption, by 0.4 to 1.0 eV.", "Coordinates of k are in the reciprocal axes of the conventional cell.", "The remaining notes are on the crystal's structure and ground state.", "The gap of a halide in r²SCAN+rVV10 is typically 25 to 35% too narrow, by our tests."], "structure": {"cell": {"a": 5.237, "b": 7.851, "c": 7.93, "alpha": 67.55, "beta": 80.85, "gamma": 79.48}, "sites": [["Mo", "2i", -0.0101, 0.1323, 0.1379], ["Mo", "2i", 0.3176, 0.4709, 0.7175], ["N", "2i", 0.1895, 0.6906, 0.8126], ["N", "2i", 0.1722, 0.3104, 0.8956], ["F", "2i", 0.0521, 0.6, 0.5728], ["F", "2i", 0.1291, 0.0738, 0.6791], ["F", "2i", 0.218, 0.9041, 0.0267], ["F", "2i", 0.2942, 0.1063, 0.2399], ["F", "2i", 0.3721, 0.529, 0.1994], ["F", "2i", 0.5315, 0.6669, 0.4366]], "relaxed_in": "r²SCAN+rVV10", "starting_structure": "a calculated one from the Open Quantum Materials Database"}, "values": {"refractive_index_at_long_wavelengths": 1.94, "electronic_permittivity": 3.76, "refractive_index_at_589_nm": 2.0, "refractive_index_at_589_nm_by_polarisation": {"at 35° from a": 1.79, "at 48° from c": 2.06, "at 39° from b": 2.15}, "birefringence_at_long_wavelengths": 0.304, "birefringence_at_589_nm": 0.355, "abbe_number": 19, "onset_of_direct_absorption_at_1_per_μm_eV": 4.18, "onset_above_band_gap_eV": 0.42, "onset_of_direct_absorption_at_10_per_μm_eV": 4.22, "direct_absorption_at_589_nm_per_μm": 0, "efficiency_of_an_ideal_solar_cell_0.5_μm_thick_by_direct_absorption_percent": 0.1}, "ground_state": {"method": "r²SCAN+rVV10", "program": "dft", "energy_above_hull_meV_per_atom": 84, "magnetic_order": "none"}, "notes_on_the_results": {"notes": ["Every transition is moved up by 1.05 eV, which makes the least direct gap 3.79 eV, as in HSE06. The band gap in HSE06 is 3.76 eV, and without phonons nothing is absorbed between the two.", "The transition across r²SCAN+rVV10's least direct gap, at the zone-boundary point k = (0.5, 0, 0.5), is forbidden or nearly so: its Kane energy 2|p|²/m is under 0.01 eV. The first transition at that point whose mean Kane energy is 1 eV or more lies 1.51 eV higher.", "Direct absorption that is under 1 per μm, but can still matter in a thick piece, begins at the least direct gap of 3.79 eV.", "Some polarisation reaches 1 per μm at 3.85 eV, and at 4.40 eV all of them do, a spread of 0.55 eV. The first polarisation lies at 43° from a and the last at 27° from a, 67° apart. In between, the strongest absorption falls back to 1.0 per μm, at 3.98 eV.", "Up to 11 eV, the mean ε₂, smoothed, has peaks of 3.1 at 4.5 eV, 6.5 at 5.6 eV, 5.3 at 6.7 eV and 4.6 at 8.8 eV."]}, "run_times": {"this_property": ["HSE06 single point with band energies (20 atoms, 45 k-points, bands at 8 k-points): 57 s on 16 vCPUs (AMD EPYC).", "r²SCAN+rVV10 single point with independent-particle optics, 2 runs (20 atoms, 60 k-points): 23 s (1 k-point for the optics, 53 empty bands) and 6.0 min (83 empty bands) on 16 vCPUs (AMD EPYC).", "Together these used 2.0 vCPU-hours."]}}